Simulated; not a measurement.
{"formula": "Nb3BAs", "space_group": "Cmcm", "property": "relaxed structure and formation energy", "method": {"name": "r²SCAN", "program": "dft", "known_error": "On compounds other than oxides and halides in our tests, it missed measured formation enthalpies by 0.06 eV per atom and volumes by 1.6% on average. Its competing phases and elements may have used any of our builds. Put on one zero, their energies agreed within 0.13 meV per atom in nine of ten, but about one magnetic run in fifty ended in another state."}, "notes": ["A learned potential took the relaxation's first steps, and DFT finished it. No distortion of lower symmetry was looked for, except any that an order of spins or orbitals brings, so the crystal may be unstable against one.", "The hull is built from a list of measured and predicted phases of these elements, in the same method. Most of those were relaxed by a learned potential and then loosely by DFT, which in a few left the potential's cell as it was.", "In our tests the cohesive energies of 22 transition metals missed by 0.4 eV per atom on average, and a compound carries its elements' errors in proportion.", "The states at the Fermi level are averaged over about 0.1 eV.", "A label such as Nb1 counts that element's sites, in the structure's order.", "Our list of phases has no other structure of this formula, so none was compared."], "values": {"formation_energy_eV_per_atom": -0.656, "energy_above_hull_meV_per_atom": 103, "cohesive_energy_eV_per_atom": 6.33, "band_gap_eV": 0.0, "states_at_fermi_level_per_eV_per_atom": 0.47, "unenhanced_sommerfeld_coefficient_mJ_per_K2_per_mol_of_atoms": 1.12, "density_g_per_cm3": 7.96, "volume_Å3_per_atom": 15.21, "magnetic_order": "none", "dimensions_of_bonding": 3, "is_polar": false, "nearest_neighbours_Å": {"Nb–B": 2.2, "Nb–As": 2.61}, "neighbours": {"Nb1": "2 B at 2.20 Å (148° apart), 2 As at 2.61 Å and 10 Nb (4 at 3.12, 4 at 3.22 and 2 at 3.42 Å) [1 more As at 3.29 Å]", "Nb2": "2 B at 2.28 Å (97° apart), 3 As (2 at 2.67 and 1 at 2.84 Å) and 10 Nb at 3.03 to 3.42 Å", "B": "6 Nb (2 at 2.20 and 4 at 2.28 Å)", "As": "8 Nb (2 at 2.61, 4 at 2.67 and 2 at 2.84 Å)"}, "lowest_mixture_of_other_formulas": [{"formula": "Nb5B2As", "space_group": "I4/mcm", "share_of_atoms": 0.8, "formation_energy_eV_per_atom": -0.75, "structure_is_from": "Alexandria"}, {"formula": "NbAs", "space_group": "I4_1md", "share_of_atoms": 0.2, "formation_energy_eV_per_atom": -0.792, "structure_is_from": "the Materials Project"}], "energy_above_that_mixture_meV_per_atom": 103}, "structure": {"cell": {"a": 3.416, "b": 10.529, "c": 8.461}, "sites": [["Nb", "4c", 0, 0.057, 0.25], ["Nb", "8f", 0, 0.3637, 0.0576], ["B", "4a", 0, 0, 0], ["As", "4c", 0, 0.7442, 0.25]], "relaxed_in": "r²SCAN", "before_relaxation": {"source": "a calculated one from the Open Quantum Materials Database", "space_group": "Cmcm", "cell": {"a": 3.423, "b": 10.614, "c": 8.481}, "sites": [["Nb", "4c", 0, 0.0585, 0.25], ["Nb", "8f", 0, 0.3646, 0.0578], ["B", "4a", 0, 0, 0], ["As", "4c", 0, 0.7447, 0.25]]}}, "notes_on_the_results": {"notes": ["Through its 2 As, Nb1 shares edges with 2 Nb, and corners with 10 Nb (Nb–As–Nb 72 to 141°). Through its 3 As, Nb2 shares edges with 4 Nb, and corners with 13 Nb (Nb–As–Nb 72 to 141°). That count leaves out B.", "The formation energy is relative to bcc Nb, α-rhombohedral B and black As (not its usual form).", "No lower state came from starting with parallel spins."]}, "run_times": {"relaxation_and_ground_state": ["The learned potential PET-MAD, first guess at the structure, which DFT may not use (10 atoms): 13 s on 4 vCPUs (AMD EPYC).", "r²SCAN single point, 5 runs (10 atoms): from 6 s (240 k-points, light settings) to 22 s (80 k-points, spin-polarised) on 4 vCPUs, summing to 60 s.", "r²SCAN relaxation (10 atoms, 288 k-points, 5 steps): 8 s on 16 vCPUs (AMD EPYC).", "r²SCAN single point with band energies (10 atoms, 288 k-points, bands at 274 k-points): 8 s on 16 vCPUs (AMD EPYC).", "Together these used 9.1 vCPU-minutes."]}}